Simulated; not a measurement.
{"step": "Mo(CO)5* → Mo(CO)4* + CO*", "face": "Mo(321)", "about": "Part of a network of reactions for the thermal atomic layer deposition of Mo on itself. The slab was cut from the crystal at rev-vdW-DF2's lattice (a = 3.149 Å), and is 8.2 Å thick, with its lowest 45% of atoms held. It has narrow (110) terraces, between close-packed steps. In rev-vdW-DF2's tests of this slab with Cl, CO and an adatom, a finer k-mesh than the energies' moved an energy of adsorption by up to 0.02 eV (0.9%), a wider cell (where the site was the same) by 0.010 eV (0.5%), and more held layers by 0.007 eV (0.4%), where the percentages are of those energies' mean size.", "method": "Plane-wave PAW DFT in our DFT code. rev-vdW-DF2 made the structures and vibrations, from starts that learned potentials proposed, and r²SCAN+rVV10, optB88-vdW and RPBE are single points on those structures. optB88-vdW is close kin to rev-vdW-DF2, so their agreement shows little, and RPBE has no dispersion, so it binds large fragments too weakly. A star marks what is adsorbed. Each fragment is alone in its cell on a clean face, where a film that grows is crowded and rough. Energies are electronic, with no zero-point energy unless they say so. The slab is Mo99, with its lowest 45 atoms held, in a cell of 1.67 nm² by 25 Å, with a dipole correction. Its k-mesh is 2×2 shifted for structures and 2×2 shifted for energies, which are extrapolated from a Gaussian smearing of 0.2 eV. Each energy had a search for lower electronic states. rev-vdW-DF2's also tested for a magnet, and the other methods have spin only where it found one. Wavenumbers are with the slab held still, so by the reduced mass the stretch of a bond to one of its atoms is too low, by up to about half where that atom is much the lighter. Reactants and products are each at their lowest found, and apart, from runs that aren't among those timed here. Atoms count as bonded within 1.22 times the sum of their covalent radii plus 0.1 Å, and hollows of different stacking aren't told apart.", "search": "The learned potential PET-MAD began 18 scans and 40 guesses with the bonds half made, and refined the lowest, which it also tried at 24 other places. Another learned potential climbed from 32 copies of the lowest tops. DFT tried 3 of the lowest paths, and a lower one may exist. Moves between sites and conformers are taken to be faster than the step. One calculator jumped between all these structures, which is the likely cause of any warning on its trajectory's energy.", "known_errors": ["Against 15 barriers of small molecules on Ru, Rh, Ir and NiAl, derived from measurements (three are those of functionals that match molecular beams, one of them RPBE), the mean absolute error was 0.41 eV (46% of the mean size) in rev-vdW-DF2, 0.50 (55%) in r²SCAN+rVV10, 0.35 (39%) in optB88-vdW and 0.16 (18%) in RPBE. On average rev-vdW-DF2 put the 7 from the gas 0.56 eV (77%) too low, the 5 splittings on the surface 0.29 eV (31%) too low and the 3 recombinations 0.28 eV (22%) too high. In rev-vdW-DF2, 29 differences between them of over 0.2 eV (0.87 on average) were 58% off, and 86% had the right sign. So rev-vdW-DF2 missed our pass mark (0.2 eV and 25%, with differences under 50% off and 85% right in sign). RPBE met it. Trends between faces are barely tested. No measured case had a halogen, a precursor or a large ligand, or was on Mo or a silicide.", "In all 26 whole reactions that were checked against tabulated enthalpies (of metal halides, carbonyls and RuO₄), all four methods put the way from the gaseous precursor to the film too far uphill, by a mean 1.6 to 1.9 eV a molecule (47% to 57% of the mean size). Their spread doesn't show this error, and how it's shared among the steps is unknown.", "A random 162 steps were searched again on PET-MAD alone, about three times as hard and from another seed. In rev-vdW-DF2 its top was over 0.1 eV lower (about 14% of a typical barrier) in 24, and that much higher in 11. Only 10 of the lower ones were converged saddles that lead to the products, and those were at most 0.5 eV lower.", "As a test of the program alone, VASP made r²SCAN+rVV10 single points on the same structures for 1099 steps of smaller fragments without spin. Its barriers differed from our DFT code's by a mean 0.004 eV (0.6% of their mean size), and by at most 0.03."], "outcome": "The top is a saddle that was converged on DFT's forces, with a negative curvature along its mode. DFT relaxations from its two sides gave the structures before and after it. Those could stop at 0.05 eV/Å, so either may be a shelf and no true minimum.", "top_above_the_reactants_eV": {"rev-vdW-DF2": 0.18, "r²SCAN+rVV10": 0.07, "optB88-vdW": 0.1, "RPBE": -0.05, "range": "0.23 eV, of values near zero (0.11 eV without RPBE)"}, "reaction_energy_eV": {"rev-vdW-DF2": -1.05, "r²SCAN+rVV10": -1.3, "optB88-vdW": -1.03, "RPBE": -1.04, "range": "0.27 eV, 24% of their mean size (0.27 eV without RPBE)", "signs": "agree"}, "rates": {"about": "By transition-state theory, at kT/h over the highest in free energy of the top and the two sides, with no tunnelling, diffusion or count of equivalent paths. Where two fragments meet, a constant is per site, and is to be multiplied by both coverages. The adsorbate's atoms vibrate harmonically on a rigid slab, with imaginary modes and those under 50 cm⁻¹ raised to that, which understates the entropy of what is loosely bound.", "°C": [200, 300, 400], "forward": {"rev-vdW-DF2_zero_point_change_to_the_top_eV": 0.03, "rev-vdW-DF2_prefactor_over_the_top_at_300_°C_per_s": "9.0e+12", "log10_rate_constant_per_s": {"rev-vdW-DF2": [10.7, 11.1, 11.4], "r²SCAN+rVV10": [11.9, 12.1, 12.2], "optB88-vdW": [11.6, 11.9, 12.0], "RPBE": [13.0, 13.1, 13.1], "range": [2.3, 2.0, 1.7], "range_without_RPBE": [1.2, 1.0, 0.8]}}, "backward": {"rev-vdW-DF2_zero_point_change_to_the_top_eV": 0.05, "rev-vdW-DF2_prefactor_over_the_top_at_300_°C_per_s": "6.9e+12", "log10_rate_constant_per_s": {"rev-vdW-DF2": [-0.8, 1.6, 3.2], "r²SCAN+rVV10": [-2.3, 0.3, 2.2], "optB88-vdW": [0.3, 2.5, 4.0], "RPBE": [1.6, 3.6, 5.0], "range": [3.9, 3.3, 2.8], "range_without_RPBE": [2.6, 2.2, 1.8]}}}, "in_rev-vdW-DF2": {"apart": {"Mo(CO)5*": "Mo to 5 Mo; C to 3 Mo (×2); O to 2 Mo (×3); C to 2 Mo; C to 4 Mo", "Mo(CO)4*": "Mo to 6 Mo; C to 1 Mo; O to 2 Mo (×3); C to 3 Mo; C to 4 Mo", "CO*": "C to 4 Mo; O to 1 Mo"}, "along_the_path": {"before": {"eV_against_the_top_on_the_structures_mesh": -0.03, "parting_Mo1–C4_Å": 2.37, "bonded": "Mo to 6 Mo; C to 4 Mo; O to 2 Mo (×2); C to 3 Mo; C to 2 Mo; O to 1 Mo"}, "top": {"eV_against_the_top_on_the_structures_mesh": 0.0, "parting_Mo1–C4_Å": 2.71, "bonded": "Mo to 6 Mo; C to 4 Mo (×2); O to 2 Mo (×2); C to 2 Mo; O to 1 Mo"}, "after": {"eV_against_the_top_on_the_structures_mesh": -0.05, "parting_Mo1–C4_Å": 3.26, "bonded": "Mo to 6 Mo; C to 4 Mo (×2); O to 2 Mo (×2); C to 2 Mo; O to 1 Mo"}}, "at_the_top": {"bonds_to_the_slab_Å": {"Mo1–Mo(s)": [2.76, 2.86, 2.91, 3.08, 3.17, 3.26], "C2–Mo(s)": [2.14, 2.23, 2.33, 2.44], "O3–Mo(s)": [2.13, 2.24], "C4–Mo(s)": [2.02, 2.24, 2.29, 2.59], "O5–Mo(s)": [2.15, 2.25], "C10–Mo(s)": [2.1, 2.56], "O11–Mo(s)": [2.14]}, "own_bonds_Å": {"Mo1–C2": 2.35, "C2–O3": 1.4, "C4–O5": 1.34, "Mo1–C6": 2.0, "C6–O7": 1.16, "Mo1–C8": 2.02, "C8–O9": 1.15, "Mo1–C10": 2.1, "C10–O11": 1.27}, "bader_charge_e": -3.23, "bader_charges_e": {"Mo1": 1.01, "C2": -0.39, "O3": -1.05, "C4": -0.18, "O5": -1.08, "C6": 0.79, "O7": -1.12, "C8": 0.84, "O9": -1.09, "C10": 0.17, "O11": -1.12}, "work_function_eV": {"clean": 4.46, "with_it": 4.95}, "d_band_centre_of_the_bonded_atoms_when_clean_eV": -0.18, "largest_move_of_a_slab_atom_Å": 0.35, "wavenumbers_cm-1": "23i 45 57 65 90 120 124 155 171 230 268 281 291 314 326 342 350 364 391 396 417 429 444 459 467 494 506 537 883 1070 1309 1917 1975", "structure_Å": "Mo1 0.00 0.00 1.09; C2 -1.75 -1.39 0.36; O3 -2.12 -2.55 1.05; C4 -2.02 1.78 0.73; O5 -2.77 2.53 1.56; C6 0.60 1.64 2.06; O7 0.97 2.51 2.74; C8 -0.63 -0.62 2.91; O9 -0.98 -0.98 3.95; C10 2.07 -0.22 1.33; O11 3.16 0.17 1.87; Mo(s) -0.46 -1.00 -1.54; Mo(s) 1.84 0.45 -1.45; Mo(s) -2.55 0.35 -0.60; Mo(s) -0.23 2.13 -0.66; Mo(s) -0.32 -3.07 0.04; Mo(s) 1.98 -1.83 -0.02; Mo(s) -2.92 -2.36 -1.55; Mo(s) -2.79 -4.44 0.04; Mo(s) -4.48 2.29 0.10; Mo(s) -2.09 3.91 0.06; Mo(s) 4.34 -0.27 0.14"}}, "notes": ["Whatever has over nine atoms other than H is in a wider cell than the rest. Each energy is taken against its own cell's clean slab.", "In RPBE the top lies below the reactants or the products, so the barrier is only the rise to the higher of those."], "run_times": ["a search for a fragment's poses with the learned potential PET-MAD (110 atoms): 1,097 s on 16 vCPUs (Intel Xeon).", "a search for a step's saddles with the learned potential PET-MAD (110 atoms): 1,878 s on 16 vCPUs (Intel Xeon).", "rev-vdW-DF2 search for a saddle and its ends in our DFT code, with the learned potential PET-MAD choosing the steps, 2 runs (110 atoms): 692 to 2,265 s each on 16 vCPUs (AMD EPYC, Intel Xeon).", "rev-vdW-DF2 relaxation of a slab in our DFT code (99 atoms): 82 s on 16 vCPUs (AMD EPYC).", "rev-vdW-DF2 single point on a slab in our DFT code, with a search for lower electronic states, 3 runs (99 to 110 atoms): 57 to 800 s each on 16 vCPUs (AMD EPYC).", "r²SCAN+rVV10 single point on a slab in our DFT code, with a search for lower electronic states, 2 runs (99 to 110 atoms): 197 to 686 s each on 16 vCPUs (AMD EPYC, Intel Xeon).", "optB88-vdW single point on a slab in our DFT code, with a search for lower electronic states, 2 runs (99 to 110 atoms): 74 to 90 s each on 16 vCPUs (AMD EPYC).", "RPBE single point on a slab in our DFT code, with a search for lower electronic states, 2 runs (99 to 110 atoms): 51 to 64 s each on 16 vCPUs (AMD EPYC).", "searches for saddles and their ends with a learned potential, and not DFT (110 atoms): 13 s on one shared H100.", "rev-vdW-DF2 force constants of an adsorbate by finite differences in our DFT code, 2 runs (110 atoms): 1,122 to 4,635 s each on 16 vCPUs (AMD EPYC, Intel Xeon)."]}